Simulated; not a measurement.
{"formula": "CrFeRuSi", "space_group": "F-43m", "property": "Mössbauer parameters", "of": {"nucleus": "99Ru"}, "method": {"name": "r²SCAN", "program": "dft", "known_error": "In our tests its isomer shifts missed 11 measured ones by 0.06 mm/s on average, of a range of 1.9."}, "notes": ["The parameters are for atoms at rest. Velocities are for the γ ray of 89.4 keV. The coupling is eQVzz, for the excited level's tabulated quadrupole moment Q of +231 mb (Stone, IAEA, INDC(NDS)-0833, 2021).", "The hyperfine field rests on the calculated magnetic order, leaves out its orbital and dipolar parts, which can be as large, and isn't given as a value. In our tests on two oxides, with parallel spins, it was 0.9 and 2.9 times the measured one.", "The isomer shift is against Ru metal, from the density at the nucleus by a straight line that is fitted to the measured shifts of 11 sites. Four of those are complex ions, which we calculated in salts of our own choice. We haven't compared this nucleus's calculated couplings with measured ones.", "The gradients are those of the magnetic state, whose order, uneven filling of the orbitals or slight distortion can give a site a gradient or an asymmetry that the structure's symmetry forbids.", "The remaining notes are on the crystal's structure and ground state.", "r²SCAN puts the magnetic metals Cr, Fe and Co too low in energy beside many of their compounds, so one that has been made can seem unstable, most of all where that element is among its competing phases.", "In an intermetallic compound, boride, carbide or silicide of a transition metal, the gap in r²SCAN can be too wide as well as too narrow.", "r²SCAN can choose the wrong magnetic order, or give one to a crystal that really has none."], "values": {"sites": {"Ru": {"isomer_shift_mm_per_s": -0.16, "quadrupole_coupling_mm_per_s": -0.04, "Vzz_1e21_V_per_m2": -0.48, "asymmetry": 0, "Vzz_axis": "along ⟨111⟩ (along its bonds to Cr and Si)", "contact_hyperfine_field_T": null}}}, "structure": {"cell": {"a": 5.739}, "sites": [["Cr", "4a", 0, 0, 0], ["Fe", "4c", 0.25, 0.25, 0.25], ["Ru", "4d", 0.75, 0.75, 0.75], ["Si", "4b", 0.5, 0.5, 0.5]], "relaxed_in": "r²SCAN", "starting_structure": "a calculated one from the Open Quantum Materials Database"}, "ground_state": {"method": "r²SCAN", "program": "dft", "energy_above_hull_meV_per_atom": 99, "magnetic_order": "antiferromagnetic"}, "notes_on_the_results": {"notes": ["At Ru the calculation gives a contact hyperfine field of size 1.4 T.", "By Löwdin's projections, Ru's d orbitals hold 7.50 electrons, and dxy + dx²−y² − (dxz + dyz)/2 − dz² is −0.01, with z along the axis of Vzz. These counts move charge from anions to cations, so they compare only between sites with like neighbours, and to about 0.03 electron. A positive imbalance makes Vzz more positive, but uneven p orbitals, which aren't counted, often outweigh it.", "The structure's symmetry would allow no gradient at Ru, but the magnetic order, or a distortion too slight to be shown, breaks that symmetry."]}, "run_times": {"this_property": ["r²SCAN single point with electric field gradients (8 atoms, 500 k-points, spin-polarised): 34 s on 4 vCPUs (AMD EPYC).", "r²SCAN single point (8 atoms, 500 k-points, spin-polarised): 48 s on 4 vCPUs (AMD EPYC).", "Together these used 5.5 vCPU-minutes."]}}